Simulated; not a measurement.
{"formula": "NiPt2", "space_group": "Pnma", "property": "magnetic ground state among collinear orders", "method": {"name": "r²SCAN", "program": "dft", "known_error": "On metals of V to Ni other than oxides and halides in our tests, it told rightly whether a magnet has a net moment or is an antiferromagnet in 82 of 96, made strong magnets' net moments 14% too large on average, and gave moments to 13 of 22 that have no magnetic order. Its competing phases and elements may have used any of our builds. Put on one zero, their energies agreed within 0.13 meV per atom in nine of ten, but about one magnetic run in fifty ended in another state."}, "notes": ["The moments are spins alone, and a site's is that within a sphere whose radius is about 0.4 of its atom's shortest bond.", "A label such as Pt1 counts that element's sites, in the structure's order.", "The values with spin–orbit coupling rest on a further run, with no atom moved and the spins started along c. All the others leave it out.", "Moments that are too large can reverse the polarisation's sign, as they do in iron.", "In our tests r²SCAN made most magnetic metals' net moments too large, a few by over half. A weak moment can be several times too large, and even a large one may not be real."], "caution": "Some of these results are doubtful; see the notes after them.", "values": {"magnetic_order": "ferromagnetic", "kind_of_order_is_decided_in_this_method": true, "net_moment_μB_per_formula_unit": 1.69, "magnetisation_T": 0.46, "site_moments_μB": {"Ni": 1.15, "Pt1": 0.33, "Pt2": 0.3}, "spin_polarisation_at_fermi_level_percent": -29, "with_spin_orbit": {"sizes_of_spin_moments_μB": {"Ni": 1.11, "Pt": 0.27}, "net_spin_moment_μB_per_formula_unit": 1.56}, "without_it_on_the_same_k_points": {"sizes_of_spin_moments_μB": {"Ni": 1.14, "Pt": 0.3}, "net_spin_moment_μB_per_formula_unit": 1.66}, "list_of_orders": [{"order": "parallel spins", "energy_meV_per_magnetic_atom": 0}, {"order": "spins opposed in none of the Ni–Ni pairs at 2.74 Å, none at 2.83 Å, half at 4.62 Å and half at 4.66 Å", "energy_meV_per_magnetic_atom": 33}, {"order": "spins opposed in none of the Ni–Ni pairs at 2.74 Å, all at 2.83 Å, half at 4.62 Å and half at 4.66 Å", "energy_meV_per_magnetic_atom": 52}, {"order": "spins opposed in half of the Ni–Ni pairs at 2.74 Å, 1/4 at 2.83 Å, 1/4 at 4.62 Å and half at 4.66 Å", "energy_meV_per_magnetic_atom": 60}, {"order": "spins opposed in all of the Ni–Ni pairs at 2.74 Å, half at 2.83 Å, half at 4.62 Å and none at 4.66 Å", "energy_meV_per_magnetic_atom": 66}]}, "structure": {"cell": {"a": 7.712, "b": 2.738, "c": 8.046}, "sites": [["Ni", "4c", 0.1322, 0.25, 0.0872], ["Pt", "4c", 0.1109, 0.25, 0.7677], ["Pt", "4c", 0.1318, 0.25, 0.4204]], "relaxed_in": "r²SCAN", "starting_structure": "a calculated one from the Alexandria database"}, "ground_state": {"method": "r²SCAN", "program": "dft", "energy_above_hull_meV_per_atom": 24}, "notes_on_the_results": {"notes": ["By their coarse meshes of k-points, the list's energies can be several meV off.", "The polarisation is averaged over about 0.1 eV, and is negative since it favours the minority spin.", "The crystal lies 24 meV per atom above another structure of this formula, one from Alexandria in space group I4/mmm.", "This is the lowest state found from 15 collinear starts. The list's distances and energies, per Ni, are from rougher runs with fewer k-points, on the structure relaxed from parallel spins. With the two compared states relaxed and with the full k-points, the best other state lies 35 meV per Ni higher. The list leaves out further states, from +64 up."]}}